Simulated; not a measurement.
{"formula": "C22H24N6O12Zn2", "space_group": "P-1", "property": "effective masses", "method": {"name": "r²SCAN+rVV10 without spin–orbit coupling or phonons, as the bare bands' conductivity masses, averaged over each edge's carriers at 300 K", "program": "The DFT code and BoltzTraP2 26.3.1"}, "notes": ["A carrier's mass is the harmonic mean over directions.", "The distance to the next band is the least at one k-point, among the states within 0.1 eV of the edge.", "A density-of-states mass gives the effective density of states at 300 K, and can lie under the conductivity mass where a band isn't parabolic.", "Values are capped at 50 mₑ. A heavier mass is only rough, and the interpolation's noise can make it far too light.", "Coordinates of k are in the reciprocal axes of the conventional cell.", "The remaining notes are on the crystal's structure and ground state.", "The gap in r²SCAN+rVV10 is typically 20 to 30% too narrow, by our tests."], "caution": "Some of these results are doubtful; see the notes after them.", "values": {"electron_mass_mₑ": 13, "electron_masses_by_direction_mₑ": {"at 18° from the normal to the bc plane": 7.6, "at 20° from [011]": 18, "at 13° from [11−1]": 29}, "electron_mass_within_layers_mₑ": 12, "electron_density_of_states_mass_mₑ": 10, "effective_density_of_conduction_states_at_300_K_per_cm3": 8.1e+20, "conduction_bottom_at": "zone-boundary point k = (0, 0.5, 0)", "distance_to_the_next_conduction_band_eV": 0.01, "hole_mass_mₑ": 36, "hole_masses_by_direction_mₑ": {"at 9° from the normal to the ac plane": 19, "at 7° from the normal to the ab plane": 42, "at 10° from a": "over 50"}, "hole_mass_within_layers_mₑ": 34, "hole_density_of_states_mass_mₑ": 13, "effective_density_of_valence_states_at_300_K_per_cm3": 1.2e+21, "valence_top_at": "zone-boundary point k = (0, 0.5, 0.5)", "distance_to_the_next_valence_band_eV": 0.07}, "structure": {"cell": {"a": 7.199, "b": 9.241, "c": 10.043, "alpha": 82, "beta": 70.67, "gamma": 73.05}, "sites": [["N", "2i", -0.0002, 0.2574, 0.346], ["N", "2i", 0.0134, 0.6567, 0.864], ["N", "2i", 0.1288, 0.1489, 0.2523], ["H", "2i", 0.0368, 0.6255, 0.0665], ["H", "2i", 0.1916, 0.5224, 0.6837], ["H", "2i", 0.1636, 0.9572, 0.9774], ["H", "2i", 0.2055, 0.1513, 0.0277], ["H", "2i", 0.2253, 0.4967, 0.9403], ["H", "2i", 0.2121, 0.9606, 0.3198], ["H", "2i", 0.2394, 0.9159, 0.4646], ["H", "2i", 0.2811, 0.2556, 0.7762], ["H", "2i", 0.3634, 0.723, 0.0679], ["H", "2i", 0.3835, 0.4672, 0.1038], ["H", "2i", 0.494, 0.8272, 0.5518], ["H", "2i", 0.4946, 0.7375, 0.2748], ["Zn", "2i", 0.0107, 0.7428, 0.4457], ["C", "2i", 0.0647, 0.5564, 0.9787], ["C", "2i", 0.0846, 0.6269, 0.7257], ["C", "2i", 0.1196, 0.204, 0.1269], ["C", "2i", 0.1883, 0.0501, 0.7079], ["C", "2i", 0.2729, 0.442, 0.3862], ["C", "2i", 0.2814, 0.8783, 0.9041], ["C", "2i", 0.3144, 0.9086, 0.759], ["C", "2i", 0.3909, 0.7451, 0.955], ["C", "2i", 0.4309, 0.3307, 0.2847], ["C", "2i", 0.4614, 0.8044, 0.6647], ["C", "2i", 0.4679, 0.3604, 0.1398], ["O", "2i", 0.0814, 0.1539, 0.79], ["O", "2i", 0.1938, 0.0604, 0.5781], ["O", "2i", 0.1945, 0.3952, 0.5103], ["O", "2i", 0.2283, 0.578, 0.3389], ["O", "2i", 0.2433, 0.8691, 0.3813], ["O", "2i", 0.3716, 0.3089, 0.7888]], "relaxed_in": "r²SCAN+rVV10", "starting_structure": "a measured one from the Crystallography Open Database"}, "ground_state": {"method": "r²SCAN+rVV10", "program": "dft", "energy_above_hull_meV_per_atom": 180, "magnetic_order": "none"}, "notes_on_the_results": {"notes": ["The conduction band comes within 0.02 eV of its bottom at the zone-boundary point k = (0, 0.5, 0.5) too.", "Holes, whose edge lies at the zone-boundary point k = (0, 0.5, 0.5): 19.1 mₑ at 9° from the normal to the ac plane, 41.7 at 7° from the normal to the ab plane and 130 at 10° from a, with a harmonic mean of 35.6. Within the layers the mass runs from 25.8 mₑ at 18° from [1−10] to 48.3 at 12° from c, with a harmonic mean of 33.7. Their density-of-states mass, with all bands and valleys, is 12.9 mₑ. At the edge's own wavevector, the next band lies 0.17 eV lower. Among the states within 0.1 eV of the edge, that vertical distance falls to about 0.07 eV.", "HSE06 puts the valence top at zone-boundary point k = (0, 0.5, 0), so the holes' masses may differ from these."], "on_the_method": {"known_error": "We have no test on bands as narrow as its electrons' and holes', whose masses depend strongly on the functional, and whose real carriers often hop as small polarons."}}, "run_times": {"this_property": ["r²SCAN+rVV10 single point with band energies, 5 runs (66 atoms, 18 k-points): from 11 s (bands at 2 k-points) to 69 s (bands at 320 k-points) on 16 vCPUs (AMD EPYC), summing to 3.6 min.", "BoltzTraP2, band interpolation and Boltzmann transport (66 atoms, 10 bands, 312 irreducible k-points): 5 s on 4 vCPUs (AMD EPYC).", "Together these used 57 vCPU-minutes."]}}